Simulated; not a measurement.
{"material": "amorphous SiO₂/largely crystalline HfO₂ with an oxide layer of 50% Dy and 50% Nb", "family": "dipole layers between amorphous silica and largely crystalline hafnia", "design": {"dopant": "Dy", "codopant": "Nb", "share": 50}, "added_cations_1e14_per_cm2": {"Dy": 3.63, "Nb": 3.63}, "method": "Learned potentials made this structure. NEP89 quenched the two films, and PET-MAD relaxed them, and then, with every mass set to 25 u, melted the middle of the stack at 5000 K, held it at 3200 K for 4.5 ps, cooled it to 1400 K in 9 ps and then to 100 K, and relaxed it. r²SCAN in our DFT code at 500 eV (PAW, Γ point, dipole correction) then relaxed it for up to 12 steps, towards 0.12 eV/Å. Atoms tagged 0 stayed where the potentials put them, and those tagged 2 moved as one body. The undoped stacks' and crystalline oxides' values were calculated beforehand in our DFT code, with the same PAW files. A threshold shift is the vacuum step of a blank, which is the same stack with a layer of HfO₂, less this stack's. The learned potential is poor for open 4f shells, so it melted Y in place of Dy, and only the DFT relaxation tells the two apart. There Dy is trivalent, with its 4f electrons held in the core, so their levels are left out of the gap.", "check_against_measurements": "This method missed its check: for six elements, differences between mean shifts were 0.32 V off, where 0.25 was allowed and predicting no change gives 0.44. That supports a large change's direction, and not its size. The other quantities are unchecked. Measured with Dy alone, in other stacks: about −0.25 V from a 1 nm cap, of which an unknown share reached the interface (Van Elshocht et al., Journal of Vacuum Science and Technology B 27, 209, 2009). No measured shift was compared for Nb.", "limits": "There is no silicon channel, gate metal or fixed charge, and the layer was put at the interface by hand. The potentials have no explicit long-range electrostatics. PET-MAD's energies favour large dipoles more than r²SCAN's do, so it probably exaggerates differences between layers. The slab's free faces can set its gap. The melt's height is fixed by an assumed volume for each oxide, which the added thickness mostly repeats.", "note": "This is one small glass. Its step scatters from glass to glass by 0.6 to 1.2 V, depending on the layer, so only the mean of many is a prediction. A state's shares are as our DFT code divides it among the atoms, and another division would give other shares.", "caution": "Some of these results are doubtful; see the notes after them.", "zero_of_the_shifts": "The blank only adds HfO₂ to HfO₂, which should shift nothing, yet its vacuum step lies 0.26 ± 0.05 V from that of the stack with no layer, for an unknown cause. So the zero of these shifts is unsure by about that much, and those from the blank were mostly more negative than the measured ones.", "threshold_shift_of_all_cells_V": {"mean": -0.308, "standard_error": 0.074, "cells": 126, "mean_from_the_stack_with_no_layer": -0.041}, "r2SCAN": {"vacuum_step_hafnia_less_silica_eV": -0.438, "slab_gap_eV": 2.814, "highest_filled_state_shares": {"Si": 0.0, "O": 0.96, "Hf": 0.04, "Nb": 0.0, "Dy": 0.0}, "lowest_empty_state_shares": {"Si": 0.02, "O": 0.3, "Hf": 0.01, "Nb": 0.67, "Dy": 0.01}, "threshold_shift_V": -1.644, "largest_force_left_eV_per_angstrom": 0.105, "dopants": {"Dy": {"effective_coordination_number": 5.79, "oxygen_bond_angstrom": 2.28, "share_of_its_oxygens_on_Si": 0.16, "share_of_its_oxygens_on_Hf": 0.74}, "Nb": {"effective_coordination_number": 4.94, "oxygen_bond_angstrom": 1.948, "share_of_its_oxygens_on_Si": 0.43, "share_of_its_oxygens_on_Hf": 0.48}}, "Si_O_Si_bridges": 43, "oxygens_on_one_Si": 10, "O_O_bonds": 0}, "structure_from_the_learned_potentials": {"cell_angstrom": [10.5, 10.5, 29.0], "elements": "Si Si Si O O Si O Si O O O O O Si O Si O Si O O O Si O O Si O O O O O Si Si Si O Si Si O Si O O O O Si O Si O O O O O Si Si O O O Si Si O O O Si O O Si O O O O O O O O Hf O O O Hf O O O O O O O O O O O Hf Hf O O O O Hf O Hf Hf Hf Hf Hf O O O O Hf O Hf O Hf Hf O O O O Hf O O Hf O Hf Hf Hf O O Hf Hf O Hf Hf O O O O Hf O O O O O O O O O O O O O Nb O O Dy Dy O O Dy O O O O O O O Nb Nb Dy Nb O", "tags": "100000100111101010100010000011111100110000011010001111111110111101101000122212212212222111111221112121211212122211211122211221112212212111221221111111111111111111111111", "positions_angstrom": [[5.686, 5.8, 12.704], [4.351, 6.326, 8.597], [2.448, 8.462, 7.748], [2.838, 4.144, 5.908], [7.627, 9.33, 5.05], [5.653, 1.527, 7.497], [4.958, 0.914, 8.849], [7.677, 0.293, 5.744], [6.146, 0.677, 6.178], [0.229, 6.75, 14.162], [4.91, 7.985, 16.482], [3.936, 6.59, 10.132], [3.644, 8.428, 13.229], [7.079, 5.138, 5.85], [8.005, 9.117, 11.093], [1.261, 4.443, 6.157], [2.213, 4.788, 10.368], [0.442, 7.311, 6.098], [4.252, 9.745, 10.772], [1.574, 8.473, 6.364], [0.241, 3.421, 5.356], [9.214, 2.897, 5.673], [9.12, 6.923, 12.084], [8.537, 1.519, 5.014], [8.112, 7.9, 5.68], [5.745, 7.101, 8.438], [7.882, 7.853, 7.301], [10.353, 6.924, 7.549], [10.434, 3.551, 10.114], [1.056, 2.113, 11.977], [0.115, 7.53, 9.007], [9.171, 9.949, 10.247], [7.859, 7.463, 11.215], [0.156, 6.136, 9.812], [7.291, 6.694, 8.29], [4.309, 4.074, 6.586], [4.677, 0.306, 13.207], [5.852, 0.42, 14.326], [3.362, 9.729, 8.096], [4.557, 2.524, 6.898], [8.149, 4.062, 5.288], [8.451, 0.153, 7.162], [8.473, 1.536, 8.03], [9.615, 8.751, 9.269], [3.72, 0.065, 9.445], [7.405, 5.312, 7.442], [1.54, 8.29, 9.079], [3.285, 7.091, 7.662], [7.002, 2.208, 8.1], [9.685, 7.836, 5.246], [3.812, 9.773, 12.344], [9.78, 5.872, 13.154], [7.947, 6.714, 9.756], [4.053, 5.593, 12.445], [9.028, 2.779, 12.368], [10.432, 3.281, 11.731], [1.363, 0.667, 11.301], [8.805, 0.863, 9.508], [0.22, 4.691, 12.499], [4.376, 4.826, 8.021], [2.935, 5.992, 11.258], [6.438, 6.97, 11.85], [1.877, 6.997, 11.986], [0.852, 4.711, 9.417], [0.984, 4.418, 7.777], [2.353, 0.824, 9.994], [2.21, 10.202, 12.326], [9.368, 2.627, 7.27], [6.664, 9.52, 14.6], [7.318, 6.586, 5.116], [1.026, 5.926, 5.52], [5.529, 4.662, 5.66], [1.305, 9.787, 19.86], [3.883, 6.337, 22.164], [6.37, 1.091, 23.923], [3.883, 9.836, 22.166], [6.602, 2.76, 19.849], [6.412, 6.337, 21.966], [1.165, 6.333, 21.987], [5.288, 4.495, 20.285], [6.369, 4.588, 23.92], [3.57, 1.083, 23.984], [7.818, 0.998, 20.039], [8.81, 8.085, 23.986], [1.124, 4.584, 23.943], [6.37, 8.094, 23.916], [9.139, 2.83, 22.172], [7.345, 3.46, 15.292], [6.51, 9.893, 19.853], [0.858, 6.283, 16.447], [5.217, 8.235, 20.316], [0.047, 4.596, 20.309], [10.11, 0.958, 16.536], [6.412, 9.844, 21.962], [2.422, 6.334, 23.567], [7.723, 9.98, 17.907], [1.37, 6.387, 19.883], [9.263, 4.515, 18.69], [10.257, 1.082, 22.467], [9.221, 1.141, 18.603], [7.663, 9.835, 23.551], [10.436, 6.41, 18.413], [1.166, 9.835, 21.986], [5.183, 9.75, 18.219], [2.573, 4.66, 19.934], [2.421, 2.833, 23.566], [0.878, 9.597, 14.53], [10.254, 4.582, 22.469], [7.797, 4.562, 20.155], [7.662, 6.335, 23.554], [2.421, 9.834, 23.567], [9.139, 9.833, 22.17], [2.564, 8.081, 20.029], [5.221, 2.77, 18.381], [6.414, 2.833, 21.964], [1.541, 2.834, 19.859], [5.357, 0.582, 15.886], [7.914, 6.022, 18.122], [7.662, 2.831, 23.553], [3.57, 8.084, 23.983], [5.001, 4.587, 22.447], [4.162, 4.495, 18.482], [6.674, 6.282, 19.888], [1.167, 2.828, 21.984], [3.885, 2.836, 22.168], [9.01, 8.065, 18.129], [3.945, 8.052, 18.549], [2.532, 6.464, 17.853], [5.0, 8.088, 22.445], [5.002, 1.086, 22.447], [5.321, 1.036, 20.338], [1.126, 8.086, 23.944], [8.808, 4.581, 23.984], [5.12, 4.896, 16.669], [10.255, 8.084, 22.469], [0.021, 8.191, 16.577], [2.482, 1.039, 19.681], [10.495, 1.075, 20.3], [1.126, 1.086, 23.944], [8.812, 1.081, 23.985], [0.051, 8.088, 20.355], [9.14, 6.334, 22.174], [3.569, 4.586, 23.982], [10.319, 9.818, 18.414], [0.106, 2.798, 18.413], [2.32, 7.527, 15.261], [10.003, 4.725, 16.606], [2.646, 3.097, 17.931], [1.702, 8.142, 13.662], [8.078, 2.846, 18.297], [7.698, 7.87, 16.49], [3.822, 1.102, 17.802], [1.063, 2.976, 16.369], [10.469, 10.357, 11.143], [7.739, 8.082, 19.742], [7.238, 5.523, 15.994], [2.18, 0.977, 16.195], [5.84, 6.118, 14.276], [2.335, 9.53, 17.882], [8.574, 5.15, 13.945], [2.063, 4.829, 15.641], [5.072, 6.393, 18.685], [6.353, 4.318, 12.456], [7.551, 3.281, 13.523], [0.881, 10.071, 16.479], [3.955, 6.049, 15.386], [6.333, 9.214, 16.487], [6.803, 1.532, 13.631]]}, "structure_after_r2SCAN": {"cell_angstrom": [10.5, 10.5, 29.0], "elements": "Si Si Si O O Si O Si O O O O O Si O Si O Si O O O Si O O Si O O O O O Si Si Si O Si Si O Si O O O O Si O Si O O O O O Si Si O O O Si Si O O O Si O O Si O O O O O O O O Hf O O O Hf O O O O O O O O O O O Hf Hf O O O O Hf O Hf Hf Hf Hf Hf O O O O Hf O Hf O Hf Hf O O O O Hf O O Hf O Hf Hf Hf O O Hf Hf O Hf Hf O O O O Hf O O O O O O O O O O O O O Nb O O Dy Dy O O Dy O O O O O O O Nb Nb Dy Nb O", "tags": "100000100111101010100010000011111100110000011010001111111110111101101000122212212212222111111221112121211212122211211122211221112212212111221221111111111111111111111111", "positions_angstrom": [[5.726, 5.725, 12.545], [4.351, 6.326, 8.597], [2.448, 8.462, 7.748], [2.838, 4.144, 5.908], [7.627, 9.33, 5.05], [5.653, 1.527, 7.497], [4.977, 0.91, 8.841], [7.677, 0.293, 5.744], [6.146, 0.677, 6.178], [0.271, 6.629, 14.045], [5.003, 7.839, 16.187], [3.948, 6.564, 10.124], [3.683, 8.316, 13.075], [7.079, 5.138, 5.85], [8.019, 9.112, 11.067], [1.261, 4.443, 6.157], [2.244, 4.715, 10.314], [0.442, 7.311, 6.098], [4.285, 9.672, 10.686], [1.574, 8.473, 6.364], [0.241, 3.421, 5.356], [9.214, 2.897, 5.673], [9.138, 6.915, 12.03], [8.537, 1.519, 5.014], [8.112, 7.9, 5.68], [5.745, 7.101, 8.438], [7.882, 7.853, 7.301], [10.353, 6.924, 7.549], [10.46, 3.481, 10.032], [1.127, 2.089, 11.93], [0.122, 7.511, 9.012], [9.185, 9.946, 10.233], [7.874, 7.46, 11.176], [0.173, 6.104, 9.799], [7.291, 6.694, 8.29], [4.309, 4.074, 6.586], [4.679, 0.236, 13.102], [5.946, 0.322, 14.109], [3.362, 9.729, 8.096], [4.557, 2.524, 6.898], [8.149, 4.062, 5.288], [8.451, 0.153, 7.162], [8.473, 1.536, 8.03], [9.636, 8.747, 9.256], [3.744, 0.056, 9.425], [7.405, 5.312, 7.442], [1.547, 8.273, 9.079], [3.285, 7.091, 7.662], [7.002, 2.208, 8.1], [9.685, 7.836, 5.246], [3.838, 9.686, 12.251], [9.792, 5.801, 13.039], [7.997, 6.706, 9.721], [4.068, 5.512, 12.387], [9.083, 2.665, 12.246], [10.471, 3.212, 11.646], [1.405, 0.636, 11.262], [8.812, 0.861, 9.497], [0.235, 4.638, 12.369], [4.376, 4.826, 8.021], [2.948, 5.913, 11.211], [6.431, 6.946, 11.726], [1.862, 6.913, 11.869], [0.865, 4.682, 9.398], [0.984, 4.418, 7.777], [2.39, 0.824, 9.96], [2.251, 10.141, 12.241], [9.368, 2.627, 7.27], [6.752, 9.411, 14.312], [7.318, 6.586, 5.116], [1.026, 5.926, 5.52], [5.529, 4.662, 5.66], [1.475, 9.601, 19.574], [4.085, 6.159, 21.864], [6.572, 0.913, 23.624], [4.085, 9.659, 21.866], [6.771, 2.587, 19.548], [6.615, 6.16, 21.667], [1.368, 6.155, 21.688], [5.468, 4.332, 19.983], [6.572, 4.411, 23.621], [3.773, 0.906, 23.684], [7.988, 0.814, 19.728], [9.012, 7.907, 23.687], [1.327, 4.406, 23.644], [6.572, 7.916, 23.617], [9.342, 2.652, 21.872], [7.362, 3.297, 15.063], [6.678, 9.719, 19.56], [0.951, 6.113, 16.196], [5.401, 8.047, 20.014], [0.229, 4.412, 20.015], [10.238, 0.803, 16.282], [6.614, 9.666, 21.663], [2.624, 6.157, 23.267], [7.858, 9.772, 17.588], [1.547, 6.214, 19.596], [9.43, 4.347, 18.414], [10.46, 0.904, 22.167], [9.404, 0.994, 18.325], [7.865, 9.658, 23.252], [10.587, 6.224, 18.146], [1.369, 9.658, 21.686], [5.331, 9.572, 17.934], [2.748, 4.484, 19.651], [2.624, 2.655, 23.267], [0.856, 9.485, 14.308], [10.457, 4.404, 22.17], [7.969, 4.401, 19.862], [7.865, 6.157, 23.254], [2.624, 9.657, 23.268], [9.342, 9.655, 21.87], [2.747, 7.895, 19.755], [5.382, 2.605, 18.086], [6.617, 2.656, 21.664], [1.711, 2.661, 19.571], [5.514, 0.47, 15.68], [8.076, 5.878, 17.847], [7.865, 2.654, 23.253], [3.772, 7.907, 23.683], [5.203, 4.409, 22.148], [4.316, 4.322, 18.202], [6.836, 6.12, 19.601], [1.369, 2.651, 21.685], [4.088, 2.658, 21.868], [9.111, 7.891, 17.82], [4.106, 7.871, 18.268], [2.697, 6.282, 17.568], [5.202, 7.91, 22.146], [5.205, 0.909, 22.147], [5.493, 0.861, 20.026], [1.328, 7.908, 23.644], [9.011, 4.404, 23.685], [5.197, 4.723, 16.371], [10.458, 7.907, 22.169], [0.104, 8.028, 16.342], [2.65, 0.869, 19.376], [10.682, 0.921, 20.004], [1.329, 0.908, 23.644], [9.015, 0.903, 23.686], [0.242, 7.914, 20.058], [9.342, 6.156, 21.875], [3.771, 4.408, 23.682], [10.462, 9.662, 18.148], [0.274, 2.639, 18.121], [2.382, 7.455, 15.108], [10.135, 4.54, 16.333], [2.806, 2.932, 17.631], [1.732, 8.039, 13.521], [8.237, 2.683, 18.014], [7.781, 7.686, 16.174], [3.979, 0.934, 17.534], [1.226, 2.806, 16.094], [10.499, 10.356, 11.1], [7.913, 7.921, 19.475], [7.285, 5.375, 15.783], [2.308, 0.783, 15.938], [5.929, 6.026, 14.102], [2.468, 9.332, 17.615], [8.572, 5.045, 13.764], [2.16, 4.69, 15.345], [5.253, 6.218, 18.371], [6.374, 4.257, 12.218], [7.551, 3.187, 13.302], [0.994, 9.903, 16.252], [4.012, 5.937, 15.15], [6.447, 9.053, 16.202], [6.839, 1.427, 13.335]]}, "notes_on_the_results": {"known_limit": "Where our DFT code holds a lanthanide's 4f shell in the core, it uses pslibrary's PAW files with an added f projector. That projector was set by agreement with VASP, so a repeat in VASP isn't wholly independent. "}, "run_times": ["melt and quench of 2 cells with the learned potential PET-MAD, 64 runs (168 atoms): 1,987 to 5,715 s each on 4 vCPUs (AMD EPYC, Intel Xeon).", "r²SCAN relaxation in our DFT code, 127 runs (168 atoms): 121 to 622 s each on 16 vCPUs (AMD EPYC, Intel Xeon).", "HSE06 single point in our DFT code, 4 runs (168 atoms): 424 to 1,151 s each on 16 vCPUs (AMD EPYC, Intel Xeon)."]}